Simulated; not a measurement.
{"formula": "InV6Se8", "space_group": "P-1", "property": "relaxed structure and formation energy", "method": {"name": "r²SCAN", "program": "dft", "known_error": "On compounds other than oxides and halides in our tests, it missed measured formation enthalpies by 0.06 eV per atom and volumes by 1.6% on average. Its competing phases and elements may have used any of our builds. Put on one zero, their energies agreed within 0.13 meV per atom in nine of ten, but about one magnetic run in fifty ended in another state."}, "notes": ["A learned potential took the relaxation's first steps, and DFT finished it. No distortion of lower symmetry was looked for, except any that an order of spins or orbitals brings, so the crystal may be unstable against one.", "The hull is built from a list of measured and predicted phases of these elements, in the same method. Most of those were relaxed by a learned potential and then loosely by DFT, which in a few left the potential's cell as it was.", "In our tests the cohesive energies of 22 transition metals missed by 0.4 eV per atom on average, and a compound carries its elements' errors in proportion.", "A label such as V1 counts that element's sites, in the structure's order.", "The formation energy is relative to tetragonal In, bcc V and trigonal Se.", "Our list of phases has no other structure of this formula, so none was compared.", "A non-collinear magnetic order, of which none was calculated, may be lower.", "Its gap is called direct or indirect in the zone of the magnetic cell, which is twice as large as the crystal's primitive cell and folds its bands.", "r²SCAN can choose the wrong magnetic order, or give one to a crystal that really has none."], "caution": "Some of these results are doubtful; see the notes after them.", "structure": {"cell": {"a": 3.666, "b": 9.735, "c": 9.784, "alpha": 119.62, "beta": 90.22, "gamma": 90.6}, "sites": [["In", "1a", 0, 0, 0], ["V", "2i", 0.2392, 0.49, 0.3609], ["V", "2i", 0.243, 0.6373, 0.124], ["V", "2i", 0.2586, 0.8734, 0.5162], ["Se", "2i", 0.2468, 0.9518, 0.3018], ["Se", "2i", 0.2515, 0.3472, 0.0471], ["Se", "2i", 0.2536, 0.3317, 0.6671], ["Se", "2i", 0.2563, 0.6968, 0.6523]], "relaxed_in": "r²SCAN", "before_relaxation": {"source": "a calculated one, made by putting other elements into a structure from the Materials Project or the Crystallography Open Database and relaxing it with the learned potential PET-OMat", "space_group": "P-6", "cell": {"a": 9.739, "c": 3.36}, "sites": [["In", "1a", 0, 0, 0], ["V", "3j", 0.4853, 0.1045, 0], ["V", "3k", 0.1051, 0.6135, 0.5], ["Se", "1c", "1/3", "2/3", 0], ["Se", "1f", "2/3", "1/3", 0.5], ["Se", "3j", 0.3455, 0.2885, 0], ["Se", "3k", 0.0581, 0.3392, 0.5]]}}, "values": {"formation_energy_eV_per_atom": -0.95, "energy_above_hull_meV_per_atom": 53, "cohesive_energy_eV_per_atom": 4.33, "band_gap_eV": 0.07, "gap_is_direct": false, "least_direct_gap_eV": 0.25, "density_g_per_cm3": 5.76, "volume_Å3_per_atom": 20.24, "magnetic_order": "antiferromagnetic", "kind_of_order_is_decided_in_this_method": true, "net_moment_μB_per_formula_unit": 0.0, "dimensions_of_bonding": 3, "is_polar": false, "nearest_neighbours_Å": {"V–Se": 2.5, "In–Se": 3.3}, "neighbours": {"In": "6 Se (2 at 3.30, 2 at 3.33 and 2 at 3.37 Å) and 2 In at 3.67 Å", "V1 and V2": "6 Se at 2.51 to 2.67 Å and 4 V at 3.11 to 3.36 Å [VSe₆ octahedron, angles 80 to 104°]", "V3": "6 Se at 2.50 to 2.66 Å and 3 V (1 at 3.16 and 2 at 3.26 Å) [VSe₆ octahedron, angles 82 to 103°]", "Se1, Se2 and Se4": "4 V at 2.50 to 2.67 Å and 1 In at 3.30 to 3.37 Å", "Se3": "6 V at 2.62 to 2.66 Å"}, "lowest_mixture_of_other_formulas": [{"formula": "V3Se4", "space_group": "C2/m", "share_of_atoms": 0.467, "formation_energy_eV_per_atom": -1.047, "structure_is_from": "the Materials Project"}, {"formula": "VSe", "space_group": "P6_3/mmc", "share_of_atoms": 0.4, "formation_energy_eV_per_atom": -1.059, "structure_is_from": "the Materials Project"}, {"formula": "InSe", "space_group": "P6_3/mmc", "share_of_atoms": 0.133, "formation_energy_eV_per_atom": -0.682, "structure_is_from": "the Materials Project"}], "energy_above_that_mixture_meV_per_atom": 53}, "notes_on_the_results": {"notes": ["The crystal's relaxation began in space group P-6 with 15 atoms in the primitive cell, and didn't keep that symmetry.", "Through its 6 Se, In shares edges with 6 V, and corners with 12 V. Through its 6 Se, each V shares faces with 2 V, edges with 1 In and 4 V, and corners with 2 In and 8 V (V–Se–V 125 to 140°).", "Calculated moments can open a gap as narrow as this crystal's in one that is really a metal, as r²SCAN's do in TaSe₂, though a real gap may also be wider."]}, "run_times": {"relaxation_and_ground_state": ["The learned potential PET-OMat, first guess at the structure, which DFT may not use (15 atoms): 9 s on 4 vCPUs (Intel Xeon).", "r²SCAN single point, 3 runs (15 atoms, spin-polarised): from 64 s (192 k-points, light settings) to 5.8 min (63 k-points) on 4 vCPUs, summing to 8.2 min.", "r²SCAN relaxation, 7 runs (spin-polarised): from 66 s (15 atoms, 160 k-points, 4 steps) to 4.2 min (30 atoms, 72 k-points, 10 steps) on 16 vCPUs (AMD EPYC), summing to 13 min.", "r²SCAN relaxation (15 atoms, 325 k-points, spin-polarised, 2 steps): 88 s on 4 vCPUs (Intel Xeon 6975P-C).", "r²SCAN relaxation (30 atoms, 36 k-points, spin-polarised, 5 steps): 6 s on one H100 GPU.", "r²SCAN single point, 20 runs (light settings): from 25 s (15 atoms, 176 k-points, spin-polarised) to 5.4 min (30 atoms, 80 k-points, spin-polarised) on 4 vCPUs, summing to 41 min.", "r²SCAN single point, 3 runs (spin-polarised, light settings): from 8 s (15 atoms, 160 k-points) to 17 s (15 atoms, 176 k-points) on 16 vCPUs (AMD EPYC), summing to 37 s.", "r²SCAN single point, 2 runs (30 atoms, spin-polarised, light settings): 4 s (96 k-points) and 4 s (80 k-points) on one H100 GPU.", "r²SCAN single point with band energies, 2 runs (30 atoms, 72 k-points, spin-polarised): 82 s (bands at 53 k-points) and 3.3 min (bands at 151 k-points) on 16 vCPUs (AMD EPYC).", "r²SCAN single point with band energies (30 atoms, 72 k-points, bands at 45 k-points, spin-polarised): 6 s on one H100 GPU.", "Together these used 8.2 vCPU-hours and 20 s of an H100."]}}